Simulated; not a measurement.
{"film": "amorphous In–Ga–Zn oxide (In:Ga:Zn = 3:2:1)", "defect": "one H in an oxygen vacancy", "method": "Plane-wave PAW DFT in VASP 6.6.1, with the potentials In_d, Ga_d_GW, Zn, O and H, at 450 eV, in a periodic amorphous cell of about 72 metal atoms, made self-consistent at the one k-point (¼, ¼, ¼). Each run begins with a rough one in PBEsol, which in a charged cell gives a BRMIX warning, as it starts from neutral atoms. Every run is a single point at a structure that r²SCAN relaxed in our DFT code, in a cell that a learned potential had quenched. A defect's structure is a minimum from a search about one site. It needn't be the lowest there, nor its charge the stable one. The cell has one defect for about 100 O, and a uniform background cancels any charge. Its O are matched to the perfect film's by the least movement, which also names any vacant site, and a distance from the defect is from the nearest of that site and its H. r²SCAN and LAK are meta-GGAs, and HSE06 is a screened hybrid. A shift is a core electron's binding energy, as XPS sees it, less its element's mean in the perfect cell. An initial-state shift has no hole, and is that of the depth of r²SCAN's 1s level, for the metals too. A shift with the hole comes from the cost in total energy of taking an electron from one atom's O 1s, In 3d, Ga 2p or Zn 2p shell and out of the cell, while the valence electrons relax, without spin, and the atoms and the other core electrons are held. That cost less the 1s level's depth is set against its mean over eight O, or two atoms of that metal, drawn at random from the perfect cell, and the difference is added to the initial-state shift. A defect's cell is aligned with the perfect one on the levels of the half of the atoms that lie furthest from the defect. The atoms described are any hydroxyl's O, the nearest metal to any H on metal and, where electrons are trapped, the nearby metal or pair of metals whose spheres gain most s electrons in r²SCAN. Beside an H, those must also match the metals that hold the electrons in our DFT code. If that leaves no O or no metal, the most changed one is added, which is that within 4 Å whose 1s level the defect moves most, up or down. In, Ga and Zn count as bonded to O within 2.65, 2.35 and 2.5 Å, and to H within 2.45, 2.2 and 2.25, and H to O within 1.3.", "film's_making": "The film is modelled by 8 cubic, periodic and stoichiometric cells of 174 atoms, with no surface and no hydrogen of their own. A learned potential cooled each from a melt, at 10 K/ps from 1,900 to 700 K, at no pressure. r²SCAN relaxed the cells to zero pressure, though a cube keeps a shear stress of about 1 GPa, and aged them: it put a vacancy (neutral, and +2) or a proton at each O, or a hydride beside each metal atom, relaxed, undid that and relaxed again, and kept any form that was over 0.04 eV lower with no O–O or metal–metal bond. A wider search can still find lower ones. A sputtered or ALD film isn't made so, and its structure may differ.", "known_errors": "An initial-state shift can have the wrong sign beside a defect: in our first 450 or so defects, r²SCAN's hole added 0.4 to 1.0 eV at a hydroxyl, and took 0.3 to 1.0 eV from a metal with trapped electrons, 0.2 ± 0.1 from a hydride's metal and 0.1 ± 0.2 from an O beside a vacancy. Beside a charged defect that was alone, with no free carriers, the shifts would be roughly 0.2 eV higher for each positive charge and lower for each negative one, which can be 100% of them, and that isn't added. The few drawn atoms leave the zero of the shifts with a hole unsure by about 0.04 eV, or 8% of a shift of 0.5 eV. In five defects' cells, a cutoff of 600 eV or four k-points moved r²SCAN's shifts by at most 0.01 eV, or 2% of their mean size. Between gases, such shifts were within about 5% of those of PySCF with all electrons, though each metal had only two or three gases. No larger cell was tried, and no second code has repeated a film.", "lab_check": "Against hydroxyls' measured O 1s shifts in eight crystalline hydroxides and oxyhydroxides, r²SCAN's were 14% (0.16 eV) off on average, mostly too small, which passes our bar of 25%. LAK's and HSE06's were 12% off. In amorphous InGaZnO₄, ZnGa₂O₄ and ZnAl₂O₄, seven separations of O 1s from a metal's line, less the same in that metal's own oxide, were 92% (0.23 eV) off in r²SCAN, which misses that bar, though the sources themselves scatter by 0.1 to 0.3 eV. The shifts of metal–metal bonds in GaSe and InSe had the right sign and were 33% too small, but are too few for a test. No shift at a vacancy or a hydride was checked.", "series": "XPS shifts: single H atoms in oxygen vacancies in amorphous In–Ga–Zn oxide (In:Ga:Zn = 3:2:1)", "cell": {"name": "cell 5, site 73, from a later search", "atoms_with_no_defect": "In36 Ga24 Zn12 O102", "side_Å": 12.98, "film's_density_g/cm³": 6.15}, "charge": "−1", "hydrogen_is": "H on metal", "metals_about_the_vacant_site_in_the_perfect_film": "In2Ga", "atoms_within_4_Å_of_the_defect_or_described_below,_by_their_numbers_in_this_cell,_xyz_in_Å": "the vacant site: 0.75 -1.51 -0.87; H 173: 0.00 0.00 0.00; Ga 42: 1.66 -2.44 -1.94; In 27: 0.85 -0.03 -1.93; In 1: -0.02 -1.43 1.14; In 4: -2.20 0.24 -0.83; O 124: 1.03 0.99 1.97; O 96: -1.77 -1.83 -0.03; O 168: -0.94 1.08 -2.17; O 160: -1.65 1.93 0.61; O 92: 2.47 -3.62 -0.76; O 117: 2.65 0.67 -0.83; O 163: 2.09 -1.82 1.73; O 141: 0.67 -3.47 -3.14; O 110: -1.28 -0.61 2.65; O 76: 2.95 -1.52 -2.98; In 14: 0.21 2.84 1.17; Ga 53: 1.98 -3.60 1.06; O 145: 0.15 -3.60 1.35; In 2: 2.90 0.36 1.35; O 88: -0.28 -0.73 -3.85; O 120: 1.06 3.05 -0.76; Ga 51: -2.31 1.02 2.15; Ga 40: -0.84 -2.50 -3.66; Zn 62: -2.11 -3.62 -0.80; O 134: -3.49 0.18 0.90; O 159: -2.18 -3.15 -2.66; In 12: 4.36 -0.51 -1.70; O 136: 1.52 1.73 -3.08; In 25: 0.19 0.49 3.91; Ga 52: 2.66 2.45 -1.59", "about_this_form": ["In r²SCAN this form's highest filled level lies over the conduction edge or within 0.3 eV of it, so in a larger cell the band may take its electrons.", "Its H is bonded as at charge +1, and metals nearby trap the two further electrons. Except in Ga-rich films with no In, such forms nearly always lie over their site's form at +1 in HSE06, even with the Fermi level at the conduction edge."], "atoms": [{"line": "O 1s of atom 124", "is": "the most changed O within 4 Å", "neighbours_(and_how_many_O_each_metal_has)": "In at 2.07 Å (6 O), In at 2.16 Å (6 O), In at 2.18 Å (6 O)", "from_the_defect_Å": 2.43, "in_the_perfect_film": "In at 2.09 Å (6 O), In at 2.26 Å (6 O), In at 2.32 Å (6 O), In at 2.36 Å (6 O)", "moved_from_there_Å": 0.46, "initial-state_shift_in_r²SCAN_eV": -0.66, "of_which_the_change_from_the_perfect_film_eV": -0.64, "shift_with_the_hole_eV": {"r²SCAN": -0.89, "LAK": -0.92, "HSE06": -0.92}}, {"line": "In 3d of atom 1", "is": "the nearest metal to an H on metal", "neighbours": "O at 2.13, 2.14, 2.19 and 2.23 Å; H at 1.83 Å; nearest metal Ga at 2.96 Å", "from_the_defect_Å": 1.83, "in_the_perfect_film": "O at 2.11, 2.14, 2.18, 2.20, 2.29 and 2.36 Å; nearest metal Ga at 2.96 Å", "moved_from_there_Å": 0.07, "initial-state_shift_in_r²SCAN_eV": 0.3, "of_which_the_change_from_the_perfect_film_eV": 0.21, "shift_with_the_hole_eV": {"r²SCAN": 0.07, "LAK": 0.08, "HSE06": 0.05}}, {"line": "Ga 2p of atom 42", "is": "a metal with a share of the trapped electrons", "neighbours": "O at 1.86, 1.87 and 1.89 Å; nearest metal In at 2.53 Å", "from_the_defect_Å": 1.68, "in_the_perfect_film": "O at 1.81, 1.83, 1.84 and 1.87 Å; nearest metal In at 2.87 Å", "moved_from_there_Å": 0.28, "s_electrons_gained_in_r²SCAN": 0.11, "initial-state_shift_in_r²SCAN_eV": -0.22, "of_which_the_change_from_the_perfect_film_eV": -0.17, "shift_with_the_hole_eV": {"r²SCAN": -0.73, "LAK": -0.81, "HSE06": -0.76}}, {"line": "In 3d of atom 27", "is": "a metal with a share of the trapped electrons", "neighbours": "O at 2.12, 2.21, 2.22 and 2.34 Å; H at 2.11 Å; nearest metal Ga at 2.53 Å", "from_the_defect_Å": 1.82, "in_the_perfect_film": "O at 2.08, 2.12, 2.13, 2.18, 2.20 and 2.31 Å; nearest metal Ga at 2.87 Å", "moved_from_there_Å": 0.32, "s_electrons_gained_in_r²SCAN": 0.1, "initial-state_shift_in_r²SCAN_eV": 0.04, "of_which_the_change_from_the_perfect_film_eV": 0.32, "shift_with_the_hole_eV": {"r²SCAN": -0.48, "LAK": -0.51, "HSE06": -0.55}}], "other_atoms_within_4_Å": {"columns": "the atom (and its neighbours), its distance from the defect in Å, its initial-state shift in r²SCAN, and the change in that from the perfect film, in eV", "rows": ["In 4 (6 O and 1 H, was 6 O) 2.37 -0.14 -0.02", "O 96 (In3Zn) 2.54 -0.31 -0.06", "O 168 (In3Ga, was In2Ga) 2.60 -0.27 -0.12", "O 160 (In2Ga2) 2.61 0.01 -0.11", "O 92 (InGa2) 2.72 0.42 -0.11", "O 117 (In3Ga) 2.86 -0.23 0.01", "O 163 (In3Ga) 2.95 0.27 0.24", "O 141 (Ga3) 2.99 0.07 -0.26", "O 110 (In2GaZn) 3.01 0.32 0.00", "O 76 (In2Ga, was In3Ga) 3.04 -0.49 -0.62", "In 14 (6 O) 3.07 -0.19 -0.22", "Ga 53 (4 O) 3.10 0.07 0.05", "O 145 (In2Ga) 3.11 0.06 0.09", "In 2 (6 O) 3.22 -0.53 -0.12", "O 88 (In2Ga2, was In2Ga) 3.25 -0.23 -0.08", "O 120 (In2Ga) 3.31 -0.51 -0.12", "Ga 51 (5 O) 3.32 0.07 -0.05", "Ga 40 (4 O) 3.36 -0.30 -0.21", "Zn 62 (4 O) 3.56 0.02 -0.13", "O 134 (In3Ga) 3.61 -0.19 0.08", "O 159 (GaZn2) 3.81 -0.35 -0.15", "In 12 (6 O) 3.84 0.03 -0.02", "O 136 (In2Ga2) 3.85 0.10 -0.19", "In 25 (6 O) 3.94 -0.09 -0.34", "Ga 52 (5 O) 3.95 -0.22 -0.10"]}, "initial-state_shifts_in_r²SCAN_of_the_cell's_101_O": {"mean_change_from_the_perfect_film_of_the_16_within_4_Å_eV": -0.13, "greatest_eV": {"here": 0.99, "at_the_same_sites_in_the_perfect_film": 0.63}, "number_over_+0.8_eV": {"here": 1, "at_the_same_sites_in_the_perfect_film": 0}}, "rough_addition_to_the_shifts_beside_the_defect_if_it_were_alone,_with_no_background_or_free_carriers,_as_a_point_charge_in_the_film's_calculated_static_permittivity_eV": -0.18, "mean_seconds_for_one_hole_on_16_vCPUs,_with_the_last_two_starting_from_r²SCAN's_orbitals": {"the start in PBEsol": 256, "r²SCAN": 389, "LAK": 448, "HSE06": 2625}, "run_times": ["r²SCAN ground state, with core levels and field gradients, in VASP, 2 runs (174 atoms): 596 to 1,339 s each on 16 vCPUs (AMD EPYC, Intel Xeon).", "single points with a core hole in r²SCAN, then LAK, then HSE06, in VASP, 4 runs (174 atoms): 3,122 to 4,253 s each on 16 vCPUs (AMD EPYC, Intel Xeon).", "LAK ground state, with core levels and field gradients, in VASP (174 atoms): 1,154 s on 16 vCPUs (AMD EPYC).", "HSE06 ground state, with core levels and field gradients, in VASP (174 atoms): 3,161 s on 16 vCPUs (Intel Xeon)."]}